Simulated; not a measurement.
{"formula": "C10H18O4Pb", "space_group": "P-1", "property": "band gap", "method": {"name": "HSE06, without phonons or spin–orbit coupling, but for the values that name the coupling", "program": "dft", "known_error": "In our tests on 56 compounds of Tl, Pb or Bi, HSE06 without spin–orbit coupling missed the measured gap by 0.5 eV on average, and was usually too wide."}, "notes": ["The change that spin–orbit coupling makes to the gap is from HSE06 made self-consistent with it.", "In our tests on 16 gaps under 4 eV, HSE06 with the coupling was 0.2 eV narrower than measured on average, and it can be 1 eV narrower in an ionic crystal.", "Coordinates of k are in the reciprocal axes of the conventional cell."], "structure": {"cell": {"a": 4.59, "b": 7.12, "c": 17.781, "alpha": 91.51, "beta": 95.51, "gamma": 90.38}, "sites": [["Pb", "2i", 0.2229, 0.2568, 0.0411], ["H", "2i", 0.0365, 0.7001, 0.4895], ["H", "2i", 0.0747, 0.1305, 0.3128], ["H", "2i", 0.1436, 0.13, 0.458], ["H", "2i", 0.1422, 0.8556, 0.2275], ["H", "2i", 0.2017, 0.3621, 0.3155], ["H", "2i", 0.2127, 0.5406, 0.6092], ["H", "2i", 0.1772, 0.863, 0.3721], ["H", "2i", 0.2631, 0.3662, 0.4616], ["H", "2i", 0.2683, 0.5365, 0.7553], ["H", "2i", 0.2633, 0.6212, 0.2295], ["H", "2i", 0.2662, 0.2658, 0.6966], ["H", "2i", 0.3354, 0.7743, 0.6114], ["H", "2i", 0.3214, 0.6346, 0.3769], ["H", "2i", 0.3278, 0.3011, 0.8445], ["H", "2i", 0.4102, 0.7617, 0.7552], ["H", "2i", 0.3996, 0.0363, 0.6993], ["H", "2i", 0.4185, 0.0584, 0.8413], ["H", "2i", 0.4818, 0.1757, 0.5761], ["C", "2i", 0.0024, 0.2766, 0.3155], ["C", "2i", 0.0687, 0.2755, 0.4587], ["C", "2i", 0.0786, 0.7268, 0.8281], ["C", "2i", 0.1381, 0.6866, 0.6114], ["C", "2i", 0.2034, 0.6842, 0.7544], ["C", "2i", 0.2829, 0.7668, 0.0883], ["C", "2i", 0.3378, 0.7678, 0.2295], ["C", "2i", 0.3797, 0.7829, 0.3727], ["C", "2i", 0.4679, 0.1838, 0.6982], ["C", "2i", 0.4925, 0.7989, 0.1582], ["O", "2i", 0.1741, 0.6056, 0.0742], ["O", "2i", 0.1779, 0.2098, 0.1728], ["O", "2i", 0.215, 0.9027, 0.0452], ["O", "2i", 0.2282, 0.6958, 0.8904]], "relaxed_in": "r²SCAN+rVV10", "starting_structure": "a measured one from the Crystallography Open Database"}, "values": {"band_gap_eV": 5.56, "gap_type": "indirect", "valence_top_at": "zone-boundary point k = (0.5, −0.5, 0)", "conduction_bottom_at": "zone-boundary point k = (0, 0, 0.5)", "least_direct_gap_eV": 5.74, "least_direct_gap_at": "zone-boundary point k = (0, 0.5, −0.5)", "band_gap_with_spin_orbit_eV": 5.26, "least_direct_gap_with_spin_orbit_eV": 5.31}, "ground_state": {"method": "r²SCAN+rVV10", "program": "dft", "energy_above_hull_meV_per_atom": 60, "band_gap_eV": 4.6, "band_gap_with_spin_orbit_eV": 4.34, "magnetic_order": "none"}, "notes_on_the_results": {"notes": ["The remaining notes are on the crystal's structure and ground state.", "Its volume ends 5% smaller than in the measured structure from which it began. The calculation leaves out thermal and zero-point expansion."]}, "run_times": {"this_property": ["HSE06 single point with band energies, 2 runs (66 atoms): 48 s (12 k-points, bands at 7 k-points) and 53 s (8 k-points, bands at 4 k-points) on 16 vCPUs (AMD EPYC).", "HSE06+SOC single point with band energies (66 atoms, 8 k-points, bands at 4 k-points): 3.8 min on 32 vCPUs (AMD EPYC).", "Together these used 2.5 vCPU-hours."]}}